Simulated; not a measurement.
{"formula": "Bi3Se4Br", "space_group": "C2/m", "property": "electric field gradients and quadrupole couplings", "method": {"name": "r²SCAN+rVV10", "program": "dft", "known_error": "In our tests on 74 crystals, 83 quadrupole couplings of various elements lay typically 10% from the measured ones, and within 25% four times in five, though small ones can be far off."}, "notes": ["The gradients are for atoms at rest. Vzz is the tensor's principal value of largest size. A coupling is the size of eQVzz/h, for the isotope's tabulated quadrupole moment Q (Stone, IAEA, INDC(NDS)-0833, 2021, and for Bi arXiv:2503.19488). A site's number counts its element's sites in the structure's order. The gradients are calculated with harder PAW data than usual, which can change the gradients at elements other than Bi by about a tenth.", "Spin–orbit coupling is left out, which can move the gradients at and beside Bi. In our tests it moved some heavy elements' by next to nothing, and Bi's in Bi₂Se₃ by over half.", "The remaining notes are on the crystal's structure and ground state.", "Without spin–orbit coupling, the gap in r²SCAN+rVV10 of a compound of Pb, Bi or Po can be far wider than the real one, as it is in PbTe and Bi₂Te₃.", "With spin–orbit coupling a gap in r²SCAN+rVV10 is usually too narrow, so it needn't be nearer the real one than the gap without."], "caution": "Some of these results are doubtful; see the notes after them.", "structure": {"cell": {"a": 20.664, "b": 4.077, "c": 12.048, "beta": 114.8}, "sites": [["Bi", "4i", 0.09, 0, 0.4664], ["Bi", "4i", 0.1489, 0, 0.9116], ["Bi", "4i", 0.3271, 0, 0.7624], ["Se", "4i", 0.0755, 0, 0.2284], ["Se", "4i", 0.2538, 0, 0.1424], ["Se", "4i", 0.3111, 0, 0.4765], ["Se", "4i", 0.4168, 0, 0.0095], ["Br", "4i", 0.4558, 0, 0.3337]], "relaxed_in": "r²SCAN+rVV10", "starting_structure": "a calculated one from the Materials Project"}, "values": {"sites": {"Bi1": {"Vzz_1e21_V_per_m2": -19.4, "asymmetry": 0.4, "Vzz_axis": "at 46° to its shortest bond (to Se)", "isotope": "209Bi", "quadrupole_coupling_size_MHz": 198, "highest_NQR_line_MHz": 32.5}, "Bi2": {"Vzz_1e21_V_per_m2": -23.3, "asymmetry": 0.14, "Vzz_axis": "at 22° to its shortest bond (to Se)", "isotope": "209Bi", "quadrupole_coupling_size_MHz": 238, "highest_NQR_line_MHz": 39.6}, "Bi3": {"Vzz_1e21_V_per_m2": -22.7, "asymmetry": 0.18, "Vzz_axis": "at 18° to its shortest bond (to Se)", "isotope": "209Bi", "quadrupole_coupling_size_MHz": 232, "highest_NQR_line_MHz": 38.5}, "Se1": {"Vzz_1e21_V_per_m2": 9.8, "asymmetry": 0.84}, "Se2": {"Vzz_1e21_V_per_m2": 12.0, "asymmetry": 0.86}, "Se3": {"Vzz_1e21_V_per_m2": -23.2, "asymmetry": 0.37}, "Se4": {"Vzz_1e21_V_per_m2": -9.68, "asymmetry": 1.0}, "Br": {"Vzz_1e21_V_per_m2": -8.45, "asymmetry": 0.48, "isotope": "79Br", "quadrupole_coupling_size_MHz": 63.1, "highest_NQR_line_MHz": 32.8}}}, "ground_state": {"method": "r²SCAN+rVV10", "program": "dft", "energy_above_hull_meV_per_atom": 4, "magnetic_order": "none"}, "notes_on_the_results": {"notes": ["By Löwdin's projections, Bi1's p orbital along the axis of Vzz holds 0.84 electrons, and the two across it 0.74 each on average; Bi2's p orbital along the axis of Vzz holds 0.82 electrons, and the two across it 0.76 each on average; Bi3's p orbital along the axis of Vzz holds 0.81 electrons, and the two across it 0.76 each on average. These counts move charge from anions to cations, so they compare only between sites with like neighbours, and to about 0.03 electron. In our tests an imbalance of under 0.2 electron followed the gradient poorly.", "Where the asymmetry is near 1, Vzz's sign and axis say little."]}, "run_times": {"this_property": ["r²SCAN+rVV10 single point with electric field gradients (16 atoms, 90 k-points, 800 eV cutoff): 57 s on 16 vCPUs (AMD EPYC).", "r²SCAN+rVV10 single point (16 atoms, 90 k-points): 26 s on 16 vCPUs (AMD EPYC).", "Together these used 22 vCPU-minutes."]}}